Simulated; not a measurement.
{"formula": "Hf3NbFe4", "space_group": "P4/mmm", "property": "Bader charges", "method": {"name": "r²SCAN, with Bader's analysis of the density", "program": "our DFT code", "known_error": "In our tests on over 100 crystals, our DFT code's and VASP's mean charges of an element differed by 0.01 e in the median, and by about 0.3 e at most, in perchlorates, where our DFT code's match a calculation with all the electrons."}, "notes": ["Sites are numbered by element in the order of the structure's list, and are given only where an element's atoms differ by 0.05 e or more.", "A Bader charge is not an oxidation state: in a salt it's usually smaller, and in an alloy it also counts how the atoms share the space.", "Our own script averages the atoms' charges, and gives any maximum of the density on a bond between two like atoms of a non-metal or metalloid to those atoms.", "Electrons between the atoms, as in an electride, count as an atom's unless the density has a maximum there.", "The values leave out spin–orbit coupling.", "The remaining notes are on the crystal's structure and ground state.", "r²SCAN puts the magnetic metals Cr, Fe and Co too low in energy beside many of their compounds, so one that has been made can seem unstable, most of all where that element is among its competing phases.", "r²SCAN can give a metal moments that are too large, or that the real one lacks, and can choose the wrong order."], "caution": "The crystal's structure or ground state is in some doubt; see the notes after the results.", "structure": {"cell": {"a": 3.11, "c": 12.601}, "sites": [["Hf", "1a", 0, 0, 0], ["Hf", "2g", 0, 0, 0.2505], ["Nb", "1b", 0, 0, 0.5], ["Fe", "2h", 0.5, 0.5, 0.1265], ["Fe", "2h", 0.5, 0.5, 0.3825]], "relaxed_in": "r²SCAN", "starting_structure": "a calculated one from the Alexandria database"}, "values": {"mean_charges_e": {"Hf": 1.25, "Nb": 0.78, "Fe": -1.14}, "charges_of_unlike_sites_e": {"Fe1": -1.29, "Fe2": -0.99}, "mean_basin_volumes_Å3": {"Hf": 13.9, "Nb": 14.7, "Fe": 16.3}}, "ground_state": {"method": "r²SCAN", "program": "our DFT code", "energy_above_hull_meV_per_atom": 107, "magnetic_order": "antiferromagnetic"}, "notes_on_the_results": {"notes": ["The remaining notes are on the crystal's structure and ground state.", "In its magnetic order, a distortion strains the crystal by up to 0.9%, which is averaged out in the structure that is given."]}, "run_times": {"this_property": ["Our DFT code, r²SCAN single point with Bader charges (16 atoms, 384 k-points, spin-polarised): 2.9 min on 16 vCPUs (AMD EPYC)."]}}